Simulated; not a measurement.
{"formula": "La7As5P", "space_group": "Cmcm", "property": "magnetic ground state among collinear orders", "method": {"name": "r²SCAN+rVV10", "program": "dft", "known_error": "On metals with no moment on V to Ni or in an f shell in our tests, it told rightly whether a magnet has a net moment or is an antiferromagnet in 4 of 7, gave moments to 7 of 18 that have no magnetic order, and made weak magnets' moments several times too large. Its competing phases and elements may have used any of our builds. Put on one zero, their energies agreed within 0.13 meV per atom in nine of ten, but about one magnetic run in fifty ended in another state."}, "notes": ["The moments are spins alone, and a site's is that within a sphere whose radius is about 0.4 of its atom's shortest bond.", "A label such as La1 counts that element's sites, in the structure's order.", "The polarisation is averaged over about 0.1 eV.", "r²SCAN+rVV10 can give a metal moments that are too large, or that the real one lacks, and can choose the wrong order."], "caution": "Some of these results are doubtful; see the notes after them.", "values": {"magnetic_order": "ferromagnetic", "kind_of_order_is_decided_in_this_method": false, "net_moment_μB_per_formula_unit": 0.88, "magnetisation_T": 0.026, "site_moments_μB": {"La1": 0.1, "La3": 0.06}, "spin_polarisation_at_fermi_level_percent": 7, "list_of_orders": [{"order": "parallel spins", "energy_meV_per_magnetic_atom": 0}, {"order": "no moments", "energy_meV_per_magnetic_atom": 36}]}, "structure": {"cell": {"a": 4.301, "b": 14.287, "c": 25.331}, "sites": [["La", "4c", 0, 0.4486, 0.25], ["La", "8f", 0, 0.0863, 0.6069], ["La", "8f", 0, 0.1855, 0.1799], ["La", "8f", 0, 0.3621, 0.536], ["As", "4a", 0, 0, 0], ["As", "8f", 0, 0.2741, 0.0755], ["As", "8f", 0, 0.4512, 0.6471], ["P", "4c", 0, 0.8013, 0.25]], "relaxed_in": "r²SCAN+rVV10", "starting_structure": "a calculated one from the Alexandria database"}, "ground_state": {"method": "r²SCAN+rVV10", "program": "dft", "energy_above_hull_meV_per_atom": 35}, "notes_on_the_results": {"notes": ["By their coarse meshes of k-points, the list's energies can be several meV off.", "The magnetic order is undecided, since a rougher run with opposed spins, which are slight within the atomic spheres, ended near or below parallel spins and wasn't followed up. The values are for the lowest of the other states.", "No state is clearly lower than this one, of those found from nine collinear starts. The list's distances and energies, per magnetic atom, are from rougher runs with fewer k-points, on the structure relaxed from parallel spins. With the two compared states relaxed and with the full k-points, the best other state lies 30 meV per magnetic atom higher. Most of the moment lies outside the spheres of the atoms that count as magnetic, so these energies aren't couplings between those atoms' spins. One rougher run, whose opposed spins are slight within the atomic spheres, ended 0.7 meV per magnetic atom below parallel spins, and isn't counted among the other states. So parallel spins may lead by less or not at all. The atoms that count as magnetic here are 3/7 of the La."]}}